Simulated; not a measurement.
{"material": "amorphous SiO₂/largely crystalline HfO₂ with an oxide layer of 75% Y and 25% Lu", "family": "dipole layers between amorphous silica and largely crystalline hafnia", "design": {"dopant": "Y", "codopant": "Lu", "share": 25}, "added_cations_1e14_per_cm2": {"Lu": 1.81, "Y": 5.44}, "method": "Learned potentials made this structure. NEP89 quenched the two films, and PET-MAD relaxed them, and then, with every mass set to 25 u, melted the middle of the stack at 5000 K, held it at 3200 K for 4.5 ps, cooled it to 1400 K in 9 ps and then to 100 K, and relaxed it. r²SCAN at 500 eV (PAW, Γ point, dipole correction) then relaxed it for up to 12 steps, towards 0.12 eV/Å. Atoms tagged 0 stayed where the potentials put them, and those tagged 2 moved as one body. The undoped stacks' and crystalline oxides' values were calculated beforehand in the DFT code, with the same PAW files. A threshold shift is the vacuum step of a blank, which is the same stack with a layer of HfO₂, less this stack's.", "check_against_measurements": "This method missed its check: for six elements, differences between mean shifts were 0.32 V off, where 0.25 was allowed and predicting no change gives 0.44. That supports a large change's direction, and not its size. The other quantities are unchecked. No measured shift was compared for Lu. Measured with Y alone, in other stacks: −0.14 V for 0.1 nm of its oxide, and −0.22 V for 0.7 nm (Zheng et al., IEEE Transactions on Electron Devices, 2022).", "limits": "There is no silicon channel, gate metal or fixed charge, and the layer was put at the interface by hand. The potentials have no explicit long-range electrostatics. PET-MAD's energies favour large dipoles more than r²SCAN's do, so it probably exaggerates differences between layers. The slab's free faces can set its gap. The melt's height is fixed by an assumed volume for each oxide, which the added thickness mostly repeats.", "note": "This is one small glass. Its step scatters from glass to glass by 0.6 to 1.2 V, depending on the layer, so only the mean of many is a prediction. A state's shares are as the DFT code divides it among the atoms, and another division would give other shares.", "zero_of_the_shifts": "The blank only adds HfO₂ to HfO₂, which should shift nothing, yet its vacuum step lies 0.26 ± 0.05 V from that of the stack with no layer, for an unknown cause. So the zero of these shifts is unsure by about that much, and those from the blank were mostly more negative than the measured ones.", "threshold_shift_of_all_cells_V": {"mean": -0.288, "standard_error": 0.077, "cells": 128, "mean_from_the_stack_with_no_layer": -0.024}, "r2SCAN": {"vacuum_step_hafnia_less_silica_eV": -0.789, "slab_gap_eV": 4.409, "highest_filled_state_shares": {"O": 0.94, "Si": 0.0, "Hf": 0.04, "Lu": 0.0, "Y": 0.02}, "lowest_empty_state_shares": {"O": 0.41, "Si": 0.0, "Hf": 0.59, "Lu": 0.0, "Y": 0.01}, "threshold_shift_V": -1.001, "largest_force_left_eV_per_angstrom": 0.133, "dopants": {"Lu": {"effective_coordination_number": 5.76, "oxygen_bond_angstrom": 2.24, "share_of_its_oxygens_on_Si": 0.62, "share_of_its_oxygens_on_Hf": 0.38}, "Y": {"effective_coordination_number": 6.0, "oxygen_bond_angstrom": 2.313, "share_of_its_oxygens_on_Si": 0.43, "share_of_its_oxygens_on_Hf": 0.67}}, "Si_O_Si_bridges": 41, "oxygens_on_one_Si": 15, "O_O_bonds": 0}, "structure_from_the_learned_potentials": {"cell_angstrom": [10.5, 10.5, 29.0], "elements": "O O Si O Si O Si O O O O Si O Si O O Si O O O O O O Si O O O O Si O O O Si Si Si O O Si O O Si O Si O O Si Si O O Si O Si Si O Si Si O O O O O O O O O O O Si O O Si Si Hf O O Hf O Hf Hf O O O O O O Hf O Hf O O O O O Hf Hf O Hf Hf O O Hf Hf O O Hf Hf Hf O O Hf O Hf O O O O O O Hf Hf O O O Hf O Hf O O O O O O O O O O O O Hf O O O Hf Hf Lu O O O Y Y Y O O Lu Y O O Y O O O O Y O", "tags": "11100011000100101010111111001111011110100100110001010000101110011011010122222211221222221121222212211121121121211122221212121121112111112112112111111111111111111111", "positions_angstrom": [[8.08, 3.517, 10.41], [3.866, 5.646, 9.941], [0.586, 6.216, 10.895], [10.055, 2.446, 9.052], [4.059, 4.326, 6.102], [10.076, 6.903, 7.894], [6.762, 3.899, 15.457], [7.857, 0.968, 12.788], [9.13, 8.247, 6.015], [6.52, 6.773, 7.857], [8.006, 0.011, 5.947], [3.81, 1.181, 12.136], [5.602, 4.932, 6.036], [1.937, 6.441, 5.794], [1.224, 7.282, 9.836], [5.473, 0.71, 6.685], [5.073, 6.447, 10.712], [7.048, 4.171, 8.089], [7.664, 6.656, 12.586], [9.766, 10.467, 7.8], [8.844, 0.457, 10.271], [5.499, 7.846, 9.948], [3.921, 0.954, 10.54], [2.805, 1.571, 9.512], [5.237, 3.406, 9.561], [9.896, 7.0, 11.709], [3.003, 5.303, 5.256], [2.064, 6.485, 7.419], [8.808, 0.118, 11.863], [8.292, 10.423, 15.878], [2.695, 3.192, 9.688], [3.669, 2.468, 15.073], [3.913, 1.186, 6.529], [8.39, 7.592, 11.497], [6.726, 4.101, 9.682], [4.364, 0.054, 13.122], [1.569, 5.872, 12.066], [9.46, 9.825, 6.31], [6.385, 5.468, 10.494], [7.665, 1.368, 8.142], [1.809, 9.397, 6.052], [8.063, 7.7, 9.897], [6.841, 5.403, 7.034], [6.835, 9.361, 8.061], [8.34, 9.087, 12.067], [9.731, 3.454, 10.298], [6.793, 7.977, 8.916], [0.389, 10.054, 5.526], [3.007, 0.001, 5.819], [4.237, 3.454, 13.867], [3.948, 2.685, 5.81], [3.846, 4.219, 9.168], [1.074, 7.456, 8.255], [0.328, 6.162, 5.489], [9.141, 1.09, 8.816], [9.542, 6.713, 6.367], [2.197, 1.351, 12.584], [3.537, 4.511, 7.583], [2.007, 8.625, 14.37], [7.379, 8.64, 17.357], [10.37, 4.934, 10.151], [3.166, 1.264, 7.974], [1.465, 8.93, 7.614], [10.49, 2.729, 11.565], [4.69, 6.703, 12.275], [2.218, 7.992, 5.29], [10.397, 0.229, 12.299], [7.927, 8.782, 15.812], [8.254, 5.712, 6.254], [1.421, 0.956, 10.134], [6.946, 0.243, 7.191], [0.854, 1.337, 11.628], [9.934, 8.868, 23.306], [2.93, 2.37, 21.738], [8.179, 4.774, 23.733], [8.183, 0.96, 22.218], [9.929, 2.372, 21.735], [4.681, 0.96, 22.221], [4.457, 5.495, 17.253], [8.202, 1.246, 20.0], [2.931, 7.618, 21.721], [1.182, 10.012, 23.738], [4.566, 8.916, 19.144], [8.185, 10.016, 23.739], [9.933, 5.091, 21.919], [6.433, 8.869, 23.31], [6.431, 10.345, 21.929], [1.184, 6.206, 22.201], [7.991, 3.74, 19.56], [4.666, 3.473, 18.875], [4.679, 10.016, 23.744], [4.715, 0.272, 15.834], [9.937, 7.618, 21.719], [2.933, 3.624, 23.319], [6.432, 3.627, 23.314], [8.18, 2.33, 23.69], [3.045, 2.494, 19.667], [9.931, 3.625, 23.317], [9.934, 10.345, 21.923], [1.442, 3.762, 19.739], [4.667, 1.854, 16.924], [8.292, 5.181, 18.185], [4.684, 2.328, 23.695], [7.937, 3.751, 16.73], [9.946, 7.883, 19.554], [1.182, 0.959, 22.217], [9.918, 2.627, 19.594], [4.57, 6.408, 20.084], [1.182, 7.57, 23.677], [1.128, 0.064, 18.264], [1.183, 4.768, 23.735], [1.208, 5.258, 18.42], [6.449, 1.266, 17.969], [2.756, 6.661, 17.932], [6.432, 5.092, 21.913], [8.185, 7.576, 23.672], [6.428, 2.371, 21.734], [2.934, 5.089, 21.921], [3.113, 7.8, 19.633], [8.183, 6.209, 22.199], [1.124, 1.272, 20.013], [4.684, 4.773, 23.735], [8.367, 6.438, 19.912], [2.932, 8.867, 23.309], [10.083, 4.029, 18.109], [8.217, 10.391, 18.237], [1.178, 2.325, 23.692], [6.361, 5.961, 17.9], [5.596, 4.293, 14.091], [1.053, 6.012, 15.087], [6.434, 7.622, 21.72], [1.362, 9.016, 19.534], [9.84, 1.325, 17.962], [2.931, 1.436, 17.953], [7.527, 5.34, 14.986], [10.1, 6.558, 17.903], [4.686, 7.575, 23.672], [10.011, 9.284, 17.879], [6.366, 2.424, 19.636], [2.932, 10.343, 21.925], [1.112, 6.471, 20.074], [4.693, 1.312, 20.195], [4.683, 6.208, 22.2], [1.596, 3.744, 15.226], [2.658, 0.14, 14.877], [1.04, 1.802, 15.461], [4.511, 2.595, 12.516], [9.186, 7.831, 15.346], [9.47, 5.878, 14.062], [9.25, 2.122, 15.725], [2.728, 6.699, 13.65], [7.015, 2.335, 14.982], [1.952, 9.751, 16.713], [6.062, 6.6, 14.018], [6.345, 0.32, 14.221], [5.413, 3.812, 16.489], [6.729, 8.602, 14.722], [0.793, 7.975, 16.14], [2.91, 4.389, 13.785], [2.449, 4.295, 17.007], [4.405, 6.373, 15.516], [8.264, 9.088, 19.746], [6.369, 7.734, 19.407], [10.121, 3.867, 14.686]]}, "structure_after_r2SCAN": {"cell_angstrom": [10.5, 10.5, 29.0], "elements": "O O Si O Si O Si O O O O Si O Si O O Si O O O O O O Si O O O O Si O O O Si Si Si O O Si O O Si O Si O O Si Si O O Si O Si Si O Si Si O O O O O O O O O O O Si O O Si Si Hf O O Hf O Hf Hf O O O O O O Hf O Hf O O O O O Hf Hf O Hf Hf O O Hf Hf O O Hf Hf Hf O O Hf O Hf O O O O O O Hf Hf O O O Hf O Hf O O O O O O O O O O O O Hf O O O Hf Hf Lu O O O Y Y Y O O Lu Y O O Y O O O O Y O", "tags": "11100011000100101010111111001111011110100100110001010000101110011011010122222211221222221121222212211121121121211122221212121121112111112112112111111111111111111111", "positions_angstrom": [[8.068, 3.463, 10.418], [3.872, 5.628, 9.958], [0.509, 6.3, 10.931], [10.055, 2.446, 9.052], [4.059, 4.326, 6.102], [10.076, 6.903, 7.894], [6.849, 3.843, 15.32], [8.246, 1.17, 12.942], [9.13, 8.247, 6.015], [6.52, 6.773, 7.857], [8.006, 0.011, 5.947], [3.915, 1.158, 12.004], [5.602, 4.932, 6.036], [1.937, 6.441, 5.794], [1.319, 7.173, 9.816], [5.473, 0.71, 6.685], [5.104, 6.431, 10.688], [7.048, 4.171, 8.089], [7.803, 6.688, 12.48], [9.766, 10.467, 7.8], [8.852, 0.502, 10.291], [5.492, 7.835, 9.931], [3.978, 0.924, 10.417], [2.818, 1.578, 9.485], [5.239, 3.397, 9.545], [9.973, 7.403, 11.528], [3.003, 5.303, 5.256], [2.064, 6.485, 7.419], [8.928, 0.197, 11.885], [8.446, 10.403, 15.587], [2.697, 3.194, 9.691], [3.802, 2.419, 14.874], [3.913, 1.186, 6.529], [8.41, 7.762, 11.474], [6.733, 4.075, 9.68], [4.506, 0.004, 12.92], [1.233, 5.896, 12.288], [9.46, 9.825, 6.31], [6.412, 5.459, 10.462], [7.665, 1.368, 8.142], [1.809, 9.397, 6.052], [8.066, 7.81, 9.879], [6.841, 5.403, 7.034], [6.835, 9.361, 8.061], [8.177, 9.261, 12.08], [9.723, 3.439, 10.318], [6.793, 7.977, 8.916], [0.389, 10.054, 5.526], [3.007, 0.001, 5.819], [4.36, 3.43, 13.694], [3.948, 2.685, 5.81], [3.854, 4.213, 9.166], [1.074, 7.456, 8.255], [0.328, 6.162, 5.489], [9.141, 1.09, 8.816], [9.542, 6.713, 6.367], [2.308, 1.332, 12.487], [3.537, 4.511, 7.583], [2.135, 8.57, 14.179], [7.624, 8.665, 17.137], [10.254, 4.977, 10.269], [3.166, 1.264, 7.974], [1.465, 8.93, 7.614], [10.54, 2.675, 11.534], [4.753, 6.676, 12.251], [2.218, 7.992, 5.29], [10.539, 0.122, 12.206], [8.141, 8.76, 15.593], [8.254, 5.712, 6.254], [1.447, 0.932, 10.068], [6.946, 0.243, 7.191], [0.939, 1.3, 11.571], [10.134, 9.01, 22.899], [3.13, 2.513, 21.33], [8.379, 4.917, 23.326], [8.383, 1.103, 21.811], [10.128, 2.515, 21.328], [4.881, 1.103, 21.814], [4.633, 5.537, 17.222], [8.397, 1.395, 19.648], [3.131, 7.761, 21.314], [1.382, 10.155, 23.331], [4.764, 9.063, 18.768], [8.385, 10.159, 23.332], [10.132, 5.234, 21.511], [6.633, 9.012, 22.903], [6.631, 10.488, 21.522], [1.384, 6.349, 21.794], [8.239, 3.888, 19.227], [4.881, 3.784, 18.735], [4.879, 10.158, 23.337], [4.891, 0.141, 15.56], [10.137, 7.761, 21.311], [3.133, 3.766, 22.912], [6.632, 3.77, 22.907], [8.38, 2.473, 23.283], [3.238, 2.697, 19.254], [10.13, 3.767, 22.91], [10.134, 10.488, 21.516], [1.547, 3.902, 19.45], [4.968, 1.76, 16.574], [8.499, 5.289, 17.812], [4.884, 2.471, 23.287], [8.074, 3.624, 16.502], [10.123, 8.031, 19.207], [1.382, 1.102, 21.81], [10.116, 2.774, 19.204], [4.706, 6.503, 19.526], [1.382, 7.713, 23.27], [1.316, 0.241, 17.872], [1.382, 4.911, 23.328], [1.365, 5.381, 18.094], [6.661, 1.295, 17.697], [2.833, 6.824, 17.554], [6.632, 5.234, 21.506], [8.385, 7.719, 23.265], [6.627, 2.514, 21.327], [3.134, 5.231, 21.514], [3.262, 8.003, 19.216], [8.383, 6.352, 21.792], [1.329, 1.41, 19.603], [4.884, 4.916, 23.328], [8.547, 6.561, 19.538], [3.132, 9.01, 22.902], [10.298, 4.136, 17.672], [8.411, 10.517, 17.956], [1.378, 2.468, 23.284], [6.608, 6.04, 17.553], [5.718, 4.264, 13.917], [1.243, 5.906, 15.142], [6.634, 7.764, 21.313], [1.522, 9.184, 19.191], [9.986, 1.435, 17.607], [3.203, 1.518, 17.614], [7.718, 5.227, 14.796], [10.246, 6.677, 17.592], [4.886, 7.718, 23.265], [10.213, 9.411, 17.526], [6.568, 2.598, 19.275], [3.132, 10.486, 21.518], [1.297, 6.622, 19.708], [4.884, 1.5, 19.787], [4.883, 6.35, 21.793], [1.782, 3.658, 15.165], [2.835, 0.056, 14.679], [1.197, 1.703, 15.384], [4.624, 2.573, 12.341], [9.386, 7.812, 15.119], [9.755, 5.827, 13.912], [9.344, 2.061, 15.33], [2.868, 6.621, 13.642], [6.802, 2.199, 14.949], [2.259, 9.705, 16.523], [6.21, 6.527, 13.954], [6.504, 0.184, 13.992], [5.524, 3.862, 16.35], [6.886, 8.53, 14.581], [0.994, 7.991, 16.012], [3.002, 4.323, 13.625], [2.711, 4.257, 16.935], [4.53, 6.345, 15.372], [8.474, 9.24, 19.467], [6.559, 7.86, 19.023], [10.359, 3.796, 14.46]]}, "run_times": ["melt and quench of 2 cells with the learned potential PET-MAD, 64 runs (164 atoms): 2,551 to 5,134 s each on 4 vCPUs (AMD EPYC, Intel Xeon).", "r²SCAN relaxation, 128 runs (164 atoms): 140 to 786 s each on 16 vCPUs (AMD EPYC, Intel Xeon).", "HSE06 single point, 4 runs (164 atoms): 558 to 772 s each on 16 vCPUs (AMD EPYC)."]}